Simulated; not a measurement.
{"formula": "SrFe2Al10", "space_group": "Cmcm", "property": "magnetic ordering temperature, exchange couplings and magnons", "method": {"name": "r²SCAN linear response, with a classical Monte Carlo", "program": "The DFT code and UppASD 6.0.2"}, "notes": ["The spins are turned slightly, with all the electrons free to relax, and the energy is mapped on E = −Σ J e·e over pairs of unit vectors, so a positive J favours parallel spins.", "The model leaves out anisotropy, which can hold a collinear order against a small gain.", "The Curie–Weiss temperature is much rougher than an ordering temperature, and can have the wrong sign where couplings compete.", "A coupling's neighbours are the number of such pairs that an atom of its first site has, on average.", "The remaining notes are on the crystal's structure and ground state.", "r²SCAN puts the magnetic metals Cr, Fe and Co too low in energy beside many of their compounds, so one that has been made can seem unstable, most of all where that element is among its competing phases.", "r²SCAN can give a metal moments that are too large, or that the real one lacks, and can choose the wrong order."], "caution": "Some of these results are doubtful; see the notes after them.", "values": {"neel_temperature_K": null, "mean_field_temperature_K": null, "curie_weiss_temperature_K": 46, "model_keeps_the_order": false, "magnon_bandwidth_meV": null, "mean_spins_with_what_they_induce_μB": {"Fe": 1.22}, "chief_couplings": [{"pair": "Fe–Fe", "distance_Å": 4.51, "neighbours": 2, "spins": "parallel", "J_meV": -1.1}, {"pair": "Fe–Fe", "distance_Å": 4.55, "neighbours": 2, "spins": "opposed", "J_meV": -11.1}, {"pair": "Fe–Fe", "distance_Å": 5.11, "neighbours": 2, "spins": "parallel", "J_meV": 19.4}, {"pair": "Fe–Fe", "distance_Å": 6.41, "neighbours": 2, "spins": "opposed", "J_meV": -3.1}, {"pair": "Fe–Fe", "distance_Å": 6.41, "neighbours": 2, "spins": "opposed", "J_meV": -1.3}, {"pair": "Fe–Fe", "distance_Å": 6.82, "neighbours": 2, "spins": "parallel", "J_meV": 10.2}, {"pair": "Fe–Fe", "distance_Å": 6.82, "neighbours": 2, "spins": "parallel", "J_meV": -0.2}, {"pair": "Fe–Fe", "distance_Å": 8.2, "neighbours": 8, "spins": "opposed", "J_meV": 0.6}, {"pair": "Fe–Fe", "distance_Å": 9.02, "neighbours": 2, "spins": "parallel", "J_meV": -2.1}]}, "structure": {"cell": {"a": 9.022, "b": 10.223, "c": 9.099}, "sites": [["Sr", "4c", 0, 0.1179, 0.25], ["Fe", "8d", 0.25, 0.25, 0], ["Al", "8e", 0.2319, 0, 0], ["Al", "8f", 0, 0.1699, 0.6], ["Al", "8f", 0, 0.3794, 0.0561], ["Al", "8g", 0.1489, 0.6236, 0.25], ["Al", "8g", 0.2321, 0.3588, 0.25]], "relaxed_in": "r²SCAN", "starting_structure": "a calculated one from the Alexandria database"}, "ground_state": {"method": "r²SCAN", "program": "dft", "energy_above_hull_meV_per_atom": 33, "magnetic_order": "antiferromagnetic"}, "notes_on_the_results": {"notes": ["With all its spins parallel, the crystal lies 6.8 meV per spin above this order in r²SCAN, which is far less than in the model. So its spins don't follow the model, and none of these values can be relied on.", "In this calculation it is a metal.", "All of one atom's couplings add up to: Fe +64.5 meV. In such a sum each counts as positive where it favours this order. The model fades them out between 12 and 24 Å, and each sum is of the faded ones, though the chief couplings are given whole. Couplings that aren't listed change these sums markedly. In the model, parallel spins lie 26 meV per spin above this order, with the structure held.", "Cooled in UppASD, the model ends in a spiral or canted state, 5.1 meV per spin below this order. That gain is 13.8% of the cooled state's energy. In that state the Fe–Fe pairs at 6.82 Å that are parallel in this order have a mean cosine of +0.50, and the Fe–Fe pairs at 10.37 Å that are parallel in this order have a mean cosine of −0.50.", "In a classical Monte Carlo (UppASD) the cooled state orders at 184 K, against 289 K in mean field. Since that state isn't the collinear order that was calculated, neither of its temperatures is given as a value. Couplings from small turns may not hold so far from the calculated order, so they suggest only that turning some spins would lower it.", "The response is on a k-mesh of 216 points, with a smearing of 0.1 eV.", "A metal's distant couplings converge slowly. In our test on 142 metals of up to 16 atoms, by the force theorem, a k-mesh 1.5 times as fine, with the couplings faded out by 36 Å, changed the mean-field temperature by a median 1%. It changed those stiffnesses and magnon speeds that we would give as values by a median 3%, and one in ten by over 14%, and it reversed the order's stability against small turns in 9 of the metals."]}, "run_times": {"this_property": ["r²SCAN single point (26 atoms, 36 k-points, spin-polarised, light settings): 13 s on 16 vCPUs (Intel Xeon).", "r²SCAN single point with exchange couplings (26 atoms, 216 k-points, spin-polarised): 16 min on 16 vCPUs (Intel Xeon).", "UppASD, classical Heisenberg Monte Carlo temperature scan with the model's ground state (4 spins and 1,088 couplings per cell, supercells of some thousands of spins): 8.5 min on 2 vCPUs (AMD EPYC).", "Together these used 4.5 vCPU-hours."]}}